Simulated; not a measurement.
{"formula": "Ga2Si2O7", "space_group": "P2_1/c", "property": "doping limits", "method": {"name": "r²SCAN supercells of the charged native defects, at one k-point, corrected for their size, and set against HSE06's band edges", "program": "VASP 6.6.1, with our DFT code for the band edges and the permittivity, and pydefect 0.10.1 for the correction", "known_error": "Where two crystals' limits differed by 0.75 eV or more, the one with the lower value had reached the higher measured carrier density in 26 of 26 p-type pairs, mostly against three oxides, and 36 of 47 n-type ones, and in wide gaps the limits can be too hopeful by 0.7 eV or more."}, "notes": ["The limits are from vacancies of Ga, Si and O; the vacancy of a whole Si₂O₇ ion; interstitial Ga, Si and O; the antisites O on Ga, O on Si, Ga on O, Si on O, Si on Ga and Ga on Si. Of the sites of O, only three were calculated. Net charges are in brackets, with any spin. With its electrons paired, each is taken at its usual charges, or, if it has none, at growing charges of both signs, up to one that is too great for it, and beyond 4 only as far as its ions' full charges lead. Unpaired electrons are tried where one of those states has a level for them. A listed state needn't be the defect's stable one anywhere in the gap, and at a high charge may include carriers that the host traps beside it. No molecular ion was calculated as an interstitial. The supercell has 88 atoms, and its images lie 9.9 Å apart. There, at one mean-value k-point, away from Γ, VASP relaxed 136 defect structures with PBEsol, and then, with r²SCAN, each defect's best at each charge that it held. A relaxation stops, often at its first step in the second functional, once it is predicted to gain under 4 meV more in the first or 8 meV in the second, and that gain is counted. One that runs out of steps may have up to 50 meV left. The size correction (after Kumagai and Oba) uses a static permittivity of 6.6 to 10.4 by axis.", "A limit is the Fermi level at which the first of these native defects costs nothing, and says nothing of whether a dopant dissolves or is shallow.", "The remaining notes are on the crystal's structure and ground state.", "The gap in r²SCAN is typically 20 to 30% too narrow, by our tests."], "caution": "Some of these results are doubtful; see the notes after them.", "structure": {"cell": {"a": 4.74, "b": 9.414, "c": 5.525, "beta": 102.31}, "sites": [["Ga", "4e", 0.3486, 0.1823, 0.6462], ["Si", "4e", 0.152, 0.6014, 0.3321], ["O", "2a", 0, 0, 0], ["O", "4e", 0.1029, 0.2091, 0.3102], ["O", "4e", 0.2991, 0.5085, 0.1506], ["O", "4e", 0.4044, 0.7018, 0.502]], "relaxed_in": "r²SCAN", "starting_structure": "a calculated one from the Alexandria database"}, "values": {"host_band_gap_eV": 5.83, "p_type_limit_above_valence_band_eV": 1.33, "n_type_limit_below_conduction_band_eV": 0.46, "growth_for_these_limits": "the best for each doping", "are_only_lower_bounds": true}, "ground_state": {"method": "r²SCAN", "program": "our DFT code", "energy_above_hull_meV_per_atom": 32, "magnetic_order": "none"}, "notes_on_the_results": {"notes": ["Aligned by the mean electrostatic potential, HSE06's valence-band top lies 0.87 eV below r²SCAN's, and its conduction-band bottom 0.35 eV above r²SCAN's, whose gap is 4.61 eV with the supercell's settings. The chemical potentials are bounded by the crystal's competing phases, calculated in our DFT code with r²SCAN at 0 K, and by O₂ at 1000 K and 1 bar, with free energies from CODATA and the NIST-JANAF tables. Any lower form of its own formula is ignored. These energies put the crystal 32 meV per atom above its competing phases of other formulas, so it is taken as level with them, which narrows the chemical potentials' range or fixes them.", "p-type limit: 1.33 eV, counted from the valence-band top into the gap. With the Fermi level there, the O vacancy (2+) costs nothing. This is with chemical potentials, counted from the elements at 0 K, of −3.57 eV for Ga, −6.86 eV for Si and −1.10 eV for O, in equilibrium with O₂ gas at 1000 K and 1 bar, solid Ga₂O₃ from the Materials Project and solid SiO₂ from the Materials Project.", "In that growth, with the Fermi level at the valence-band top, the formation energies, in the order in which the donors would pin it, are −2.67 eV for the O vacancy (2+), −1.33 eV for Si on Ga (+), −3.70 eV for interstitial Ga (3+), −3.73 eV for Ga on O (5+), −4.41 eV for the Si₂O₇ vacancy (6+), −2.94 eV for interstitial Si (4+), −1.79 eV for Ga on O (3+), −3.51 eV for Si on O (6+), −2.16 eV for Ga on O (4+, spin 1/2), −1.80 eV for the Si₂O₇ vacancy (5+, spin 1/2), −1.11 eV for Si on O (5+, spin 1/2), 0.20 eV for interstitial Ga (2+, spin 1/2), 0.40 eV for Si on O (4+), 0.40 eV for interstitial Si (3+, spin 1/2), 0.87 eV for the O vacancy (+, spin 1/2), 4.11 eV for Si on O (3+, spin 1/2), 3.21 eV for Ga on O (2+, spin 1/2), 5.94 eV for O on Si (3+, spin 1/2), 8.40 eV for O on Si (4+), 6.50 eV for O on Ga (3+, spin 1), 5.83 eV for O on Ga (2+, spin 1/2), 5.87 eV for Si on O (2+), 6.63 eV for O on Si (2+), 3.48 eV for interstitial Ga (+), 6.04 eV for Ga on O (+), 6.86 eV for O on Ga (+, spin 1), 7.48 eV for O on Si (+, spin 1/2) and 10.22 eV for Si on O (+, spin 1/2). Where a defect costs more at a greater charge, by these energies it never takes that charge with the Fermi level in the gap. For a lower form of Ga on O (2+, spin 1/2), a lower form of Si on O (4+) and a lower form of Si on O (6+) there is only a rough estimate from PBEsol, by which each would pin the Fermi level later. Around the O vacancy (2+), one Si atom nearby moves 1.1 Å away from the site, and then has 4 O at 1.60 to 1.73 Å.", "n-type limit: 0.46 eV, counted from the conduction-band bottom into the gap. With the Fermi level there, Ga on Si (−) costs nothing. This is with chemical potentials, counted from the elements at 0 K, of −0.18 eV for Ga, −2.35 eV for Si and −3.36 eV for O, in equilibrium with solid Ga₂O₃ from the Materials Project, solid SiO₂ from the Materials Project and solid GaO from our own calculations. The limit depends on how stable solid GaO really is, for which only a predicted structure was used.", "In that growth, with the Fermi level at the conduction-band bottom, the formation energies, in the order in which the acceptors would pin it, are −0.46 eV for Ga on Si (−), −0.64 eV for the Ga vacancy (3−), 0.07 eV for interstitial O (2−), 1.81 eV for O on Ga (5−), 1.69 eV for the Si vacancy (4−), 3.09 eV for O on Ga (4−, spin 1/2), 3.62 eV for the Si vacancy (3−, spin 1/2), 4.15 eV for O on Ga (3−), 2.77 eV for the Ga vacancy (2−, spin 1/2), 5.92 eV for Ga on O (4−, spin 1/2), 9.20 eV for O on Si (6−), 6.15 eV for O on Si (4−), 5.31 eV for Ga on O (3−), 8.37 eV for Si on O (4−), 7.23 eV for O on Si (3−, spin 1/2), 5.34 eV for Si on O (2−), 5.68 eV for Ga on O (2−, spin 1/2), 2.88 eV for interstitial O (−, spin 1/2), 6.52 eV for O on Ga (2−, spin 1/2), 3.37 eV for Ga on O (−), 9.90 eV for O on Si (2−), 5.76 eV for Si on O (−, spin 1/2), 9.59 eV for O on Ga (−) and 12.47 eV for O on Si (−, spin 1/2). Where a defect costs more at a greater charge, by these energies it never takes that charge with the Fermi level in the gap. For a lower form of O on Si (6−) there is only a rough estimate from PBEsol, by which it would pin the Fermi level later. Ga on Si (−) has 4 O at 1.78 to 1.83 Å, where Si had 4 O at 1.60 to 1.65 Å.", "HSE06 often falls short in a gap this wide. DD-RSH-CAM, a hybrid whose exact exchange follows the crystal's screening in r²SCAN, puts the band edges 8.0 eV apart, by our DFT code and without spin–orbit coupling. In oxides that is often 0.5 eV or more too wide. With its edges in place of HSE06's, the same defects would give a p-type limit of 2.92 eV and an n-type limit of 1.08 eV. That can't be trusted across so large a difference, but the limits from HSE06 are probably too hopeful.", "Si on O (7+) is left out, since it doesn't hold that charge here, and takes electrons from the valence band or from distant atoms. O on Si (5−), Ga on Si (3−), Ga on Si (2−) and Si on O (3−) are left out, since each doesn't hold that charge here, and gives electrons to the conduction band or to distant atoms. Whether a defect holds a charge was tested only in PBEsol or r²SCAN, so a state that is left out might be held with the Fermi level between r²SCAN's band edge and HSE06's. One of the runs for O on Si (2+) gave no usable energy, so a cheaper form may have been missed. A hole or an electron in a wide orbital that is made of a band's own states is taken to move with that band's edge from r²SCAN to HSE06. The formation energies above include that change, which is 0.87 eV for O on Ga (3+, spin 1) and 1.74 eV for O on Si (4+).", "The remaining notes are on the crystal's structure and ground state.", "Learned potentials relaxed some other structures of this formula and put them higher, and DFT didn't calculate them, so one may still be lower."]}, "run_times": {"this_property": ["Our DFT code, r²SCAN single point (22 atoms, 40 k-points): 8 s on 4 vCPUs (Intel Xeon 6975P-C).", "Our DFT code, HSE06 single point with band energies (22 atoms, 24 k-points, bands at 3 k-points): 76 s on 16 vCPUs (AMD EPYC).", "Our DFT code, r²SCAN single point with band energies (22 atoms, 90 k-points, bands at 4 k-points): 5 s on 16 vCPUs (AMD EPYC).", "Our DFT code, r²SCAN DFPT Γ-point phonons, permittivity and Born charges with their ground state (22 atoms, 40 k-points, further k-points of its own for the field's response): 28 s on 16 vCPUs (AMD EPYC).", "pydefect, finite-size charge corrections, 190 runs: 2 to 5 s each on 4 vCPUs, summing to 9.7 min.", "Our DFT code, r²SCAN DFPT permittivity and Born charges with their ground state (22 atoms, 40 k-points, further k-points of its own for the field's response): 37 s on 4 vCPUs (Intel Xeon 6975P-C).", "Our DFT code, RPA@r²SCAN dielectric matrix at one q-point with its ground state (22 atoms, 3 k-points, 1,005 empty bands, 150 eV screening cutoff): 20 s on 16 vCPUs (AMD EPYC).", "Our DFT code, DD-RSH-CAM single point (22 atoms, 24 k-points): 46 s on 16 vCPUs (AMD EPYC).", "Our DFT code, DD-RSH-CAM's screened stand-in single point with band energies (22 atoms, 24 k-points, bands at 3 k-points): 75 s on 16 vCPUs (AMD EPYC).", "Its runs, timed or not, include those on the perfect crystal, and any on an element, but not those behind its hull of competing phases."]}}